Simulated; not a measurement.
{"formula": "Zn2SiO4", "space_group": "R-3", "property": "relaxed structure and ground state", "method": {"name": "AM05", "program": "VASP 6.6.1", "in_general": "The crystal is relaxed with density functional theory in VASP, a plane-wave PAW code, using AM05, a GGA functional, with spin. DFT starts from a learned potential's guess (PET-MAD or PET-OMat) where that lies near the starting structure, and from the starting structure too where the guess goes far. A few collinear magnetic orders are tried wherever a moment survives, and the relaxation keeps the starting symmetry unless such an order lowers it. All this is at 0 K, for perfectly ordered crystals, without zero-point energy, spin–orbit coupling, a Hubbard U or long-range dispersion forces. VASP gives the energies, forces and stresses, and our own optimiser moves the atoms and the cell, with the stress corrected for the finite cutoff."}, "structure": {"cell": {"a": 13.991, "c": 9.302}, "sites": [["Zn", "18f", 0.0154, 0.2091, 0.0841], ["Zn", "18f", 0.0216, 0.2137, 0.4182], ["Si", "18f", 0.0144, 0.2105, 0.7504], ["O", "18f", 0.0027, 0.3215, 0.7483], ["O", "18f", 0.0765, 0.2057, 0.8973], ["O", "18f", 0.0808, 0.2064, 0.6063], ["O", "18f", 0.1037, 0.2155, 0.2492]], "relaxed_in": "AM05", "starting_structure": "a measured one from the Crystallography Open Database", "before_relaxation": {"space_group": "R-3", "cell": {"a": 13.948, "c": 9.315}, "sites": [["Zn", "18f", 0.0174, 0.2091, 0.0846], ["Zn", "18f", 0.0231, 0.215, 0.4186], ["Si", "18f", 0.0161, 0.2116, 0.7506], ["O", "18f", 0.0042, 0.322, 0.751], ["O", "18f", 0.0773, 0.2056, 0.8964], ["O", "18f", 0.0836, 0.2092, 0.6074], ["O", "18f", 0.106, 0.2164, 0.2505]]}}, "values": {"volume_Å3_per_atom": 12.51, "density_g_per_cm3": 4.22, "band_gap_eV": 2.96, "least_direct_gap_eV": 2.96, "magnetic_order": "none"}, "measured": ["Measured at an unlisted temperature: a = 13.948 Å and c = 9.315 Å (Klaska et al., Acta Crystallographica B, 1978; COD 9007627). The relaxed volume is 0.5% larger. In the measured cell, the relaxed fractional coordinates put every atom within 0.04 Å of its measured place."], "notes_on_the_results": {"notes": ["Relaxed Zn₂SiO₄: space group R-3, 42 atoms in the primitive cell, 12.51 Å³ per atom, 4.22 g/cm³", "Neighbours: Zn1 and Zn2 have 4 O at 1.94 to 1.98 Å [ZnO₄ tetrahedron, angles 104 to 117°]. Si has 4 O (2 at 1.64 and 2 at 1.65 Å) [SiO₄ tetrahedron]. O1, O2, O3 and O4 have 1 Si at 1.64 to 1.65 Å and 2 Zn at 1.94 to 1.98 Å. The shortest Zn–Si distance is 3.09 Å and Zn–Zn 3.11 Å.", "Elemental O couldn't be calculated in AM05, so there is no formation energy.", "Magnetism: no moments survive from a start with parallel spins.", "Band gap (AM05): 2.96 eV, direct, at Γ."]}, "run_times": {"this_calculation": ["The learned potential PET-MAD, first guess at the structure, which DFT may not use (42 atoms): 16 s on 4 vCPUs (AMD EPYC).", "VASP, AM05 single point, 2 runs (42 atoms): 21 min (54 k-points) and 41 min (3×3×3 k-mesh, spin-polarised, light settings) on 32 vCPUs.", "The learned potential PET-OMat, finite-difference Hessian to precondition DFT's relaxation (42 atoms): 13 s on 4 vCPUs (AMD EPYC).", "VASP, AM05 relaxation (42 atoms, 3×3×3 k-mesh, 3 steps): 30 min on 32 vCPUs (AMD EPYC).", "VASP, AM05 single point with band energies (42 atoms, 3×3×3 k-mesh, bands at 50 k-points): 19 min on 32 vCPUs (AMD EPYC).", "Together these used 59 vCPU-hours."]}}